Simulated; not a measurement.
{"formula": "Mg3HgTe4", "space_group": "P-43m", "property": "phonon spectrum", "method": {"name": "harmonic phonons by finite displacements in r²SCAN+rVV10", "program": "The DFT code for the forces and phonopy 4.13 for the interpolation, with our own scripts for the force constants and sums", "known_error": "In our tests of r²SCAN on insulators without moments, the highest optical frequency at Γ, without any longitudinal shift, was typically 1.3% from the measured one (91 crystals) and the entropy at 298 K 1.2% (62), with nine in ten within about 6 and 4%, but one soft polar mode was 30% too low."}, "notes": ["The force constants are from frozen waves at 5 distinct wavevectors, on a superlattice that is at least 18 Å across.", "The LO–TO splitting is from Born charges and ε∞ found by perturbation theory with r²SCAN.", "The optical frequencies at Γ are without the shift of the longitudinal modes.", "The sums over the modes are given whether or not the crystal survives to each temperature, and leave out anharmonicity and thermal expansion.", "An instability between the calculated wavevectors could be missed, as could a weak one to a uniform strain.", "The Debye temperature is that of a Debye spectrum with the same mean frequency, and can lie far from the usual one, which rests on the sound waves.", "The dispersion's lines are in the reciprocal axes of the conventional cell, and run from Γ up to the wave that doubles the primitive cell. A point with * is interpolated, which is least sure for the lowest branches, and can make a real mode imaginary. At ζ = 0 the longitudinal modes have their shift for that direction.", "The values leave out spin–orbit coupling.", "The remaining notes are on the crystal's structure and ground state.", "The gap in r²SCAN+rVV10 is typically 20 to 30% too narrow, by our tests.", "With spin–orbit coupling a gap in r²SCAN+rVV10 is usually too narrow, so it needn't be nearer the real one than the gap without."], "values": {"has_imaginary_modes": false, "highest_frequency_cm-1": 285, "optical_frequencies_at_gamma_cm-1": [31, 31, 31, 55, 55, 55, 118, 118, 118, 124, 124, 125, 234, 234, 234, 247, 247, 247, 271, 271, 271], "highest_longitudinal_frequency_at_gamma_cm-1": 285, "frequencies_at_zone_boundary_cm-1": {"R": [24, 24, 24, 36, 36, 39, 39, 39, 106, 106, 106, 121, 127, 127, 127, 241, 241, 241, 250, 250, 257, 257, 257, 283], "X": [28, 28, 38, 44, 44, 64, 64, 68, 80, 89, 117, 117, 117, 117, 135, 235, 240, 240, 242, 242, 254, 254, 266, 285], "M": [29, 29, 37, 42, 44, 64, 64, 68, 99, 100, 100, 107, 120, 120, 134, 239, 241, 241, 245, 248, 255, 255, 256, 271]}, "dispersion_cm-1": {"(ζ, 0, 0)": {"ζ = 0": [0, 0, 0, 31, 31, 32, 55, 55, 55, 118, 118, 124, 124, 124, 125, 234, 234, 234, 247, 247, 264, 271, 271, 285], "ζ = 1/8*": [10, 10, 20, 33, 33, 35, 56, 56, 57, 118, 118, 119, 123, 124, 129, 234, 234, 234, 247, 247, 264, 269, 269, 285], "ζ = 1/4*": [19, 19, 32, 38, 38, 48, 60, 60, 61, 111, 117, 117, 121, 121, 132, 235, 235, 235, 246, 246, 263, 263, 265, 285], "ζ = 3/8*": [25, 25, 36, 42, 42, 63, 63, 66, 67, 100, 117, 117, 118, 119, 134, 235, 238, 238, 244, 244, 257, 257, 266, 285], "ζ = 1/2": [28, 28, 38, 44, 44, 64, 64, 68, 80, 89, 117, 117, 117, 117, 135, 235, 240, 240, 242, 242, 254, 254, 266, 285]}, "(ζ, ζ, 0)": {"ζ = 0": [0, 0, 0, 31, 31, 32, 55, 55, 55, 118, 118, 124, 124, 124, 125, 234, 234, 234, 247, 247, 264, 271, 271, 285], "ζ = 1/8*": [9, 17, 28, 33, 35, 40, 55, 57, 60, 116, 117, 119, 122, 123, 130, 234, 235, 235, 246, 247, 263, 267, 269, 284], "ζ = 1/4*": [19, 29, 35, 37, 47, 56, 61, 63, 70, 109, 110, 116, 120, 121, 133, 235, 236, 238, 246, 247, 260, 261, 263, 278], "ζ = 3/8*": [26, 32, 35, 41, 51, 59, 63, 70, 86, 102, 104, 112, 120, 121, 134, 237, 238, 242, 247, 248, 256, 256, 258, 272], "ζ = 1/2": [29, 29, 37, 42, 44, 64, 64, 68, 99, 100, 100, 107, 120, 120, 134, 239, 241, 241, 245, 248, 255, 255, 256, 271]}, "(ζ, ζ, ζ)": {"ζ = 0": [0, 0, 0, 31, 31, 32, 55, 55, 55, 118, 118, 124, 124, 124, 125, 234, 234, 234, 247, 247, 264, 271, 271, 285], "ζ = 1/8*": [14, 14, 32, 34, 34, 49, 54, 61, 61, 116, 116, 117, 122, 122, 131, 235, 235, 235, 247, 247, 262, 267, 267, 282], "ζ = 1/4": [23, 23, 38, 38, 39, 50, 67, 67, 83, 107, 107, 112, 122, 122, 133, 236, 239, 239, 246, 246, 259, 259, 260, 277], "ζ = 3/8*": [25, 25, 33, 38, 38, 43, 52, 52, 102, 105, 105, 115, 125, 125, 130, 239, 241, 241, 248, 248, 256, 256, 259, 279], "ζ = 1/2": [24, 24, 24, 36, 36, 39, 39, 39, 106, 106, 106, 121, 127, 127, 127, 241, 241, 241, 250, 250, 257, 257, 257, 283]}}, "density_of_states": {"bin_width_cm-1": 20, "percent_of_modes": [1, 14, 12, 8, 3, 13, 11, 0, 0, 0, 0, 9, 21, 7, 1]}, "mean_frequency_cm-1": 141, "mean_frequency_by_element_cm-1": {"Mg": 228, "Hg": 58, "Te": 97}, "debye_temperature_of_the_mean_frequency_K": 271, "widest_gap_cm-1": 99, "branch_groups": [{"branches": 15, "range_cm-1": [0, 135], "kinetic_energy_percent": {"Te": 73, "Hg": 20}}, {"branches": 9, "range_cm-1": [234, 285], "kinetic_energy_percent": {"Mg": 88, "Te": 12}}], "zero_point_energy_meV_per_atom": 26.3, "vibrational_free_energy_meV_per_atom": {"50 K": 24, "100 K": 17, "200 K": -10, "298 K": -48, "600 K": -209, "1000 K": -481}, "vibrational_entropy_J_per_K_mol_atoms": {"50 K": 9.0, "100 K": 18.7, "200 K": 32.7, "298 K": 41.9, "600 K": 58.8, "1000 K": 71.5}, "isochoric_heat_capacity_J_per_K_mol_atoms": {"50 K": 10.9, "100 K": 17.4, "200 K": 22.3, "298 K": 23.7, "600 K": 24.6, "1000 K": 24.8}, "isochoric_specific_heat_at_298_K_J_per_g_K": 0.241, "mean_on_site_force_constant_N_per_m": {"Mg": 81, "Hg": 62, "Te": 96}, "rms_displacement_along_one_axis_at_298_K_Å": {"Mg": 0.15, "Hg": 0.179, "Te": 0.139}, "rms_displacement_along_one_axis_at_0_K_Å": {"Mg": 0.064, "Hg": 0.047, "Te": 0.044}}, "structure": {"cell": {"a": 6.459}, "sites": [["Mg", "3c", 0, 0.5, 0.5], ["Hg", "1a", 0, 0, 0], ["Te", "4e", 0.2538, 0.2538, 0.2538]], "relaxed_in": "r²SCAN+rVV10", "starting_structure": "a calculated one, made by putting other elements into a structure from the Materials Project or the Crystallography Open Database and relaxing it with the learned potential PET-OMat"}, "ground_state": {"method": "r²SCAN+rVV10", "program": "dft", "energy_above_hull_meV_per_atom": 10, "magnetic_order": "none"}, "notes_on_the_results": {"notes": ["The zone's boundary is listed only where a wave doubles the cell. The softest mode there has 61% of its kinetic energy on Hg and 36% on Te. Hg moves furthest."]}, "run_times": {"this_property": ["r²SCAN+rVV10 single point (8 atoms, 128 k-points): 15 s on 4 vCPUs (AMD EPYC).", "r²SCAN+rVV10 single point, 20 runs: from 9 s (8 atoms, 128 k-points) to 44 s (32 atoms, 32 k-points) on 16 vCPUs (AMD EPYC), summing to 8.4 min.", "r²SCAN DFPT permittivity and Born charges with their ground state (8 atoms, 54 k-points, further k-points of its own for the field's response): 50 s on 4 vCPUs (AMD EPYC).", "phonopy, phonon spectrum and thermal properties from given force constants (8 atoms): 2 s on 4 vCPUs (AMD EPYC).", "phonopy, phonon density of states from given force constants (8 atoms): 2 s on 4 vCPUs (AMD EPYC).", "phonopy, phonon dispersion from given force constants (8 atoms): 2 s on 4 vCPUs (AMD EPYC).", "Together these used 2.3 vCPU-hours."]}}